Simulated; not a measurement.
{"formula": "RbHgTe", "space_group": "Imm2", "property": "orbital make-up of the electronic states", "method": {"name": "r²SCAN+rVV10, with Löwdin's projections of the states", "program": "our DFT code", "known_error": "In our tests on 61 crystals, our DFT code and VASP agreed within 0.05 eV on a centre and 1 point on a share nine times in ten, but another choice of orbitals often changes a share by 10 to 60% of itself, and typically moves a centre by 0.1 eV, or by 0.3 for an early metal's d and 0.7 for a metal's p."}, "notes": ["Our DFT code projects the states on free atoms' orbitals, made orthogonal by Löwdin's method, and our own script averages over energy, so counts and shares are approximate.", "A shell's centre is the mean energy of the middle 80% of its filled states, over all its element's atoms, and its marks are the means around their 10% and 90% points. Its count includes its share of the bonds, so a formally empty shell has one too.", "Energies are from the Fermi level, and states are counted down to −17 eV. A shell may have gaps between its marks, so its centre is a mean and needn't be a level. Weight in a distant band can pull a mark far out, and the centre too.", "Densities of states are of both spins, and are converged to about 5%, except beside narrow peaks and in dips. Those at the Fermi level are averaged over about 0.1 eV, so beside a steep edge they take in its tail.", "The empty d shell of Rb isn't projected on, though those of Ca, Sr and Ba are. So the other atoms' figures take in part of that weight, and can read up to about a fifth higher than they would beside one of those three.", "These states are calculated without spin–orbit coupling, which would split Hg 5d, Rb 4p and Te 5p."], "caution": "Some of these results are doubtful; see the notes after them.", "structure": {"cell": {"a": 4.841, "b": 10.025, "c": 8.605}, "sites": [["Rb", "2a", 0, 0, 0], ["Rb", "2b", 0, 0.5, 0.12], ["Hg", "4d", 0, 0.1397, 0.3709], ["Te", "4d", 0, 0.2636, 0.6939]], "relaxed_in": "r²SCAN+rVV10", "starting_structure": "a calculated one from the Alexandria database"}, "values": {"filled_shells": {"Rb 4p": {"electrons_per_atom": 6.0, "centre_eV": -11.97, "lower_mark_eV": -12.2, "upper_mark_eV": -11.6}, "Hg 5d": {"electrons_per_atom": 10.0, "centre_eV": -7.16, "lower_mark_eV": -7.8, "upper_mark_eV": -6.6}, "Te 5s": {"electrons_per_atom": 1.9, "centre_eV": -10.96, "lower_mark_eV": -11.8, "upper_mark_eV": -8.5}, "Te 5p": {"electrons_per_atom": 5.1, "centre_eV": -2.14, "lower_mark_eV": -4.9, "upper_mark_eV": -1.1}}, "states_at_the_fermi_level_per_eV_per_atom": 0.021, "mean_states_per_eV_per_atom_in_ranges_from_the_fermi_level": {"−1.5 to 0 eV": 0.37, "−0.3 to 0 eV": 0.051, "0 to 0.3 eV": 0.035, "0 to 1.5 eV": 0.19}, "shares_at_the_fermi_level_percent": {"Te 5p": 54, "Te 5s": 2, "Hg 5d": 2, "the rest": 42}, "states_at_the_fermi_level_per_eV_per_atom_of_its_element": {"Hg 5d": 0.001, "Te 5s": 0.001, "Te 5p": 0.034}}, "ground_state": {"method": "r²SCAN+rVV10", "program": "our DFT code", "energy_above_hull_meV_per_atom": 43, "magnetic_order": "none"}, "notes_on_the_results": {"notes": ["Within 1.5 eV of the Fermi level the density of states, per eV and atom and averaged over about 0.1 eV, is highest (1.14) at the lower end of that range. Within 1.5 eV of the Fermi level it is lowest (0.021) at the Fermi level.", "The rest of the states lies in shells that aren't named, such as most elements' outer s, or in no orbital, as between the atoms. At the Fermi level it is so large that the named shells are a poor description. Most metals' empty p shells aren't projected on, so their neighbours' counts and shares take in part of that weight.", "The remaining notes are on the crystal's structure and ground state.", "The crystal's relaxation began in space group Cm with 6 atoms in the primitive cell, and ended within 0.03 Å of the higher symmetry of space group Imm2.", "The ground state's bands, in r²SCAN+rVV10, touch or overlap only slightly, and that functional can close a real gap."]}, "run_times": {"this_property": ["Our DFT code, r²SCAN+rVV10 single point with density of states (6 atoms, 8×8×8 k-mesh, 15×15×15 k-mesh for the density of states): 85 s on 16 vCPUs (AMD EPYC)."]}}